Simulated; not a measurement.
{"material": "amorphous Tm₀.₈Tb₀.₂O₁.₅ on Ge", "family": "amorphous insulators on silicon, germanium and other cubic channels", "design": {"channel": "Ge", "host": "Tm", "guest": "Tb", "share": 0.2, "nitrogen": 0}, "what": "one cell of amorphous Tm₀.₈Tb₀.₂O₁.₅", "formula": "Tb8Tm32O60", "method": "Quenched from the melt with the learned potential PET-MAD, which also gave the vibrations, and relaxed with its cell in r²SCAN (our DFT code). The gap with vibrations is from one snapshot, so its difference from the gap at rest is noisy. A gap is at Γ. It passes over one filled level for every 20 anions, and up to as many empty ones that are spread over fewer than ten atoms. The optical permittivity is from r²SCAN in VASP.", "check_against_measurements": {"summary": "This method failed its check, against internal photoemission from one group on 12 channels and photoemission from seven groups on silicon. Between channels, a change in the insulator's conduction edge over the channel's valence edge was 0.68 eV off (root mean square), where 0.5 was allowed and predicting no change gives 0.70. A change of insulator was 0.69 eV off for electrons, against 0.64, and 0.87 for holes, against 0.92. Without silica, both were about twice as far off as predicting no change. Against internal photoemission, the conduction edges of insulators other than silica lay 0.5 eV too low on silicon, on average, and 0.5 eV too high on germanium. Barriers for holes were 0.7 eV too high on average, and Al₂O₃'s and HfO₂'s on silicon 0.9 to 2.3 eV too high. Nine of the alloy channels weren't compared, SiGe among them. The channel's gap, which the barrier for electrons subtracts, is unchecked, as are the density, the permittivity and the bonds.", "properties": {}}, "known_limit": "Where our DFT code holds a lanthanide's 4f shell in the core, it uses pslibrary's PAW files with an added f projector. That projector was set by agreement with VASP, so a repeat in VASP isn't wholly independent.", "caveats": ["The learned potential treated Tb as Y. DFT has Tb with its 4f shell in the core, so the edges leave out any 4f levels.", "The learned potential treated Tm as Lu. DFT has Tm with its 4f shell in the core, so the edges leave out any 4f levels.", "By our own rule, a cell is partly crystallised if its cations' strongest Bragg peak is over half a perfect crystal's. Glassy ones have 0.15 to 0.4 of it, and some lie between.", "The hybrid's gaps of these glasses can miss those of real films by about 2 eV either way. Silica's is 9.9 eV against a measured 8.9 (Afanas'ev and Stesmans, 2000)."], "quench_ps": 13.8, "partly_crystallised": true, "density_g_cm3": 8.486, "optical_permittivity_zz": 3.688, "gap_ev": {"r2scan": 3.803, "hse06": 4.817, "dielectric_dependent_pbe0": 5.74, "dielectric_dependent_pbe0_with_vibrations": 5.567}, "cations": {"Tb": {"anions_around": 6.375, "median_bond_angstrom": 2.33}, "Tm": {"anions_around": 5.906, "median_bond_angstrom": 2.224}}, "largest_force_left_ev_angstrom": 0.021, "structure_from_learned_potential": {"lattice_angstrom": [[11.386, 0.0, 0.0], [0.0, 11.386, 0.0], [0.0, 0.0, 11.386]], "sites_fractional": [["Tm", 0.0083, 0.7995, 0.6618], ["Tm", 0.0064, 0.8128, 0.0245], ["O", 0.6167, 0.0643, 0.4622], ["Tb", 0.0072, 0.136, 0.6165], ["Tb", 0.7136, 0.317, 0.0985], ["O", 0.116, 0.3127, 0.9569], ["Tm", 0.5661, 0.3258, 0.8202], ["Tb", 0.7976, 0.5762, 0.8509], ["O", 0.7047, 0.7976, 0.4639], ["O", 0.8814, 0.2132, 0.4946], ["Tm", 0.2609, 0.028, 0.0706], ["O", 0.5591, 0.399, 0.9959], ["Tm", 0.4907, 0.5682, 0.064], ["Tm", 0.7213, 0.8218, 0.0298], ["O", 0.9568, 0.9753, 0.7361], ["O", 0.0634, 0.3221, 0.568], ["O", 0.0856, 0.9915, 0.0162], ["Tm", 0.0162, 0.5052, 0.633], ["O", 0.4278, 0.6673, 0.222], ["O", 0.4036, 0.9351, 0.1269], ["Tm", 0.5078, 0.2062, 0.5304], ["Tm", 0.7534, 0.6492, 0.5672], ["Tm", 0.1525, 0.3618, 0.1366], ["O", 0.9272, 0.0142, 0.338], ["O", 0.1944, 0.3534, 0.3344], ["O", 0.2068, 0.7357, 0.3611], ["O", 0.3458, 0.9186, 0.4656], ["O", 0.7239, 0.7432, 0.2027], ["Tm", 0.8215, 0.583, 0.1468], ["O", 0.6581, 0.4978, 0.2009], ["Tm", 0.2765, 0.0451, 0.5818], ["O", 0.8412, 0.1892, 0.0037], ["Tb", 0.9305, 0.0787, 0.1397], ["O", 0.3462, 0.5166, 0.4663], ["Tb", 0.2248, 0.6114, 0.8123], ["Tm", 0.9341, 0.3354, 0.9005], ["Tm", 0.539, 0.9055, 0.524], ["Tm", 0.2382, 0.3793, 0.524], ["O", 0.7408, 0.3976, 0.8026], ["Tm", 0.8117, 0.0695, 0.8568], ["O", 0.7514, 0.0067, 0.2116], ["O", 0.2297, 0.4301, 0.7194], ["Tm", 0.4267, 0.2861, 0.0741], ["Tm", 0.2105, 0.1647, 0.3222], ["Tm", 0.8172, 0.8604, 0.3236], ["Tm", 0.5689, 0.0111, 0.1641], ["O", 0.4064, 0.2375, 0.892], ["O", 0.5633, 0.1973, 0.1589], ["O", 0.448, 0.0734, 0.6443], ["O", 0.1067, 0.7769, 0.8667], ["O", 0.506, 0.3626, 0.6477], ["O", 0.5486, 0.8729, 0.7235], ["O", 0.8972, 0.213, 0.758], ["O", 0.4639, 0.7257, 0.4834], ["O", 0.0434, 0.2266, 0.2289], ["O", 0.8663, 0.9356, 0.9913], ["O", 0.1122, 0.5419, 0.1922], ["Tm", 0.3565, 0.8489, 0.2847], ["Tb", 0.7733, 0.3099, 0.6323], ["O", 0.8881, 0.521, 0.3107], ["O", 0.6152, 0.9688, 0.9794], ["Tm", 0.762, 0.1395, 0.3746], ["O", 0.8652, 0.6944, 0.9974], ["O", 0.8386, 0.4469, 0.0225], ["O", 0.9657, 0.7868, 0.4692], ["O", 0.9782, 0.7976, 0.2208], ["Tm", 0.5122, 0.7133, 0.8091], ["Tm", 0.4879, 0.5463, 0.5811], ["O", 0.5388, 0.8848, 0.3117], ["O", 0.6502, 0.159, 0.7894], ["O", 0.8793, 0.6728, 0.6993], ["O", 0.8052, 0.2863, 0.2644], ["O", 0.2054, 0.9811, 0.2506], ["O", 0.2765, 0.199, 0.1429], ["O", 0.3141, 0.9969, 0.8906], ["O", 0.3718, 0.6573, 0.6932], ["O", 0.6274, 0.5591, 0.4541], ["O", 0.1314, 0.6561, 0.6443], ["Tm", 0.2814, 0.7424, 0.5464], ["Tm", 0.2363, 0.2773, 0.8211], ["O", 0.8419, 0.4696, 0.5446], ["O", 0.328, 0.2106, 0.4752], ["O", 0.9803, 0.4904, 0.8143], ["O", 0.1242, 0.0713, 0.4687], ["Tm", 0.727, 0.4322, 0.3672], ["O", 0.1734, 0.1335, 0.7246], ["Tm", 0.0337, 0.643, 0.3373], ["Tm", 0.1451, 0.9618, 0.8251], ["Tm", 0.9924, 0.3516, 0.3848], ["Tb", 0.497, 0.028, 0.8266], ["O", 0.6308, 0.613, 0.7036], ["O", 0.3824, 0.6266, 0.9265], ["O", 0.0901, 0.5117, 0.4535], ["O", 0.3438, 0.4422, 0.1314], ["Tb", 0.285, 0.5483, 0.289], ["O", 0.6623, 0.2923, 0.4689], ["O", 0.629, 0.6715, 0.9571], ["Tm", 0.581, 0.6989, 0.3324], ["Tm", 0.0811, 0.9136, 0.3725], ["O", 0.1857, 0.8886, 0.6461]]}, "structure_after_r2scan": {"lattice_angstrom": [[11.577, -0.02, 0.169], [-0.02, 11.465, 0.11], [0.169, 0.11, 11.262]], "sites_fractional": [["Tm", 0.0098, 0.7906, 0.6887], ["Tm", 0.993, 0.8222, 0.0222], ["O", 0.565, 0.082, 0.4746], ["Tb", 0.9898, 0.1326, 0.6121], ["Tb", 0.7325, 0.3346, 0.1066], ["O", 0.1359, 0.3062, 0.9472], ["Tm", 0.5739, 0.3268, 0.8358], ["Tb", 0.7697, 0.5811, 0.8504], ["O", 0.7004, 0.8071, 0.4563], ["O", 0.8237, 0.1507, 0.5292], ["Tm", 0.2631, 0.0286, 0.0731], ["O", 0.5699, 0.4049, 0.0121], ["Tm", 0.4793, 0.5692, 0.0566], ["Tm", 0.7129, 0.8224, 0.0148], ["O", 0.9481, 0.9759, 0.749], ["O", 0.0321, 0.3181, 0.5351], ["O", 0.085, 0.9931, 0.0215], ["Tm", 0.9984, 0.5091, 0.616], ["O", 0.4283, 0.6645, 0.2153], ["O", 0.4154, 0.9432, 0.1158], ["Tm", 0.4844, 0.2418, 0.5357], ["Tm", 0.7552, 0.6603, 0.5621], ["Tm", 0.1764, 0.3552, 0.1239], ["O", 0.9715, 0.9761, 0.2972], ["O", 0.2017, 0.3448, 0.3293], ["O", 0.2113, 0.7346, 0.3651], ["O", 0.3452, 0.9174, 0.4701], ["O", 0.7223, 0.759, 0.191], ["Tm", 0.8387, 0.601, 0.1467], ["O", 0.677, 0.5147, 0.2078], ["Tm", 0.2776, 0.0491, 0.5885], ["O", 0.8428, 0.2029, 0.007], ["Tb", 0.9346, 0.0887, 0.1448], ["O", 0.3804, 0.4462, 0.4608], ["Tb", 0.2174, 0.5621, 0.7981], ["Tm", 0.9514, 0.3421, 0.8955], ["Tm", 0.5346, 0.9016, 0.5039], ["Tm", 0.2219, 0.3599, 0.5267], ["O", 0.7495, 0.3971, 0.8166], ["Tm", 0.8065, 0.0805, 0.8671], ["O", 0.755, 0.0185, 0.2426], ["O", 0.2645, 0.3958, 0.7118], ["Tm", 0.4481, 0.2827, 0.1018], ["Tm", 0.2067, 0.1579, 0.3225], ["Tm", 0.831, 0.8572, 0.3167], ["Tm", 0.5821, 0.0134, 0.1645], ["O", 0.4323, 0.2267, 0.9242], ["O", 0.5875, 0.1989, 0.1855], ["O", 0.4048, 0.1518, 0.6886], ["O", 0.0885, 0.7901, 0.8618], ["O", 0.546, 0.3771, 0.6604], ["O", 0.494, 0.8881, 0.7096], ["O", 0.8987, 0.2209, 0.7626], ["O", 0.4477, 0.7115, 0.462], ["O", 0.0542, 0.2286, 0.216], ["O", 0.8584, 0.9467, 0.0086], ["O", 0.1157, 0.516, 0.2058], ["Tm", 0.3608, 0.8444, 0.2814], ["Tb", 0.757, 0.3009, 0.6391], ["O", 0.8984, 0.5291, 0.3178], ["O", 0.6282, 0.986, 0.9701], ["Tm", 0.7203, 0.1512, 0.3819], ["O", 0.8516, 0.706, 0.9756], ["O", 0.8572, 0.4619, 0.0208], ["O", 0.9615, 0.776, 0.4633], ["O", 0.9598, 0.7459, 0.1987], ["Tm", 0.4889, 0.7181, 0.7985], ["Tm", 0.4898, 0.542, 0.5735], ["O", 0.5376, 0.8852, 0.3064], ["O", 0.6524, 0.1647, 0.7856], ["O", 0.8782, 0.6571, 0.7], ["O", 0.821, 0.293, 0.2787], ["O", 0.2188, 0.9726, 0.2569], ["O", 0.2896, 0.1946, 0.1465], ["O", 0.2972, 0.0302, 0.8824], ["O", 0.3662, 0.641, 0.6826], ["O", 0.6341, 0.5732, 0.4525], ["O", 0.1299, 0.6507, 0.6463], ["Tm", 0.278, 0.7479, 0.554], ["Tm", 0.2693, 0.2382, 0.8196], ["O", 0.8249, 0.4715, 0.5513], ["O", 0.3149, 0.1996, 0.4714], ["O", 0.0291, 0.4784, 0.7941], ["O", 0.1219, 0.0693, 0.4748], ["Tm", 0.7374, 0.4422, 0.3762], ["O", 0.1571, 0.1355, 0.7163], ["Tm", 0.0442, 0.6453, 0.3358], ["Tm", 0.1284, 0.9758, 0.8273], ["Tm", 0.0091, 0.3699, 0.3453], ["Tb", 0.4915, 0.0437, 0.8297], ["O", 0.6251, 0.6338, 0.6994], ["O", 0.37, 0.613, 0.9182], ["O", 0.1174, 0.5133, 0.4537], ["O", 0.3529, 0.4388, 0.1395], ["Tb", 0.2921, 0.5319, 0.307], ["O", 0.6494, 0.3034, 0.4635], ["O", 0.6097, 0.6801, 0.9451], ["Tm", 0.5842, 0.6943, 0.3172], ["Tm", 0.1011, 0.907, 0.3967], ["O", 0.1713, 0.8903, 0.6395]]}, "run_times": ["r²SCAN and HSE06 on the channel's crystal in our DFT code (8 atoms): 44 s on 16 vCPUs (Intel Xeon).", "melt, quench and vibrations of the glass with PET-MAD, 6 runs (100 atoms): 2,456 to 2,581 s each on 4 vCPUs (AMD EPYC).", "r²SCAN relaxation of the glass in our DFT code, 6 runs (100 atoms): 135 to 754 s each on 16 vCPUs (AMD EPYC, Intel Xeon).", "levels of the glass in our DFT code, once with HSE06 and twice with dielectric-dependent PBE0, 6 runs (100 atoms): 477 to 664 s each on 16 vCPUs (Intel Xeon).", "melt and quench of the insulator on the channel with PET-MAD, 10 runs (229 atoms): 609 to 1,451 s each on 16 vCPUs (AMD EPYC, Intel Xeon).", "r²SCAN relaxation of the stack in our DFT code, 10 runs (229 atoms): 296 to 774 s each on 16 vCPUs (AMD EPYC, Intel Xeon)."]}